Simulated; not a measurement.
{"material": "amorphous Zr₆₃Ti₃₇", "nominal_atomic_percent": {"Ti": 37.0, "Zr": 63.0}, "how_its_cells_were_made": "The learned potential PET-MAD-S 1.6 cooled 6 melts of about 100 atoms (starting temperature 1600 to 1800 K) at 39 to 130 K/ps, with its pressure corrected to DFT's, to 45% of their starting temperature, and then to 300 K in a few ps. VASP, in r²SCAN at one k-point, without spin, then relaxed each glass's atoms and volume at 0 K. So fast a quench leaves more disorder than a real glass has, and the composition may really crystallise or unmix.", "cell": "Number 2 of 5. One cell's values scatter about the glass's.", "atoms_in_the_cell": {"Ti": 37, "Zr": 63}, "structure": {"method": "A learned potential's quench, relaxed in r²SCAN by VASP.", "cubic_cell_side_angstrom": 12.82, "positions_angstrom": {"Ti": [[1.18, 11.34, 10.19], [6.08, 2.19, 2.93], [1.09, 4.41, 1.35], [4.69, 1.37, 9.77], [2.39, 3.04, 12.29], [3.53, 3.5, 2.13], [3.96, 11.55, 10.01], [8.96, 0.08, 9.59], [0.93, 5.31, 11.44], [12.42, 11.32, 2.85], [6.34, 12.53, 11.05], [4.81, 3.78, 10.92], [12.01, 6.12, 9.24], [9.89, 0.81, 12.13], [7.35, 5.97, 6.01], [12.69, 7.96, 11.35], [8.19, 8.4, 11.96], [0.29, 12.59, 7.84], [8.36, 11.12, 11.87], [11.61, 4.39, 6.68], [10.71, 8.75, 0.32], [3.21, 8.96, 1.07], [2.78, 4.03, 9.24], [5.95, 3.46, 5.54], [8.05, 9.49, 1.62], [5.21, 7.64, 5.48], [8.74, 3.4, 6.05], [4.24, 2.74, 7.21], [2.84, 12.11, 12.28], [1.77, 10.36, 7.26], [6.06, 11.88, 8.39], [9.31, 5.56, 7.97], [3.37, 4.49, 4.92], [11.69, 0.9, 10.0], [1.38, 5.09, 6.84], [8.34, 10.29, 9.01], [10.89, 3.33, 4.27]], "Zr": [[4.71, 1.28, 0.29], [5.52, 10.83, 0.4], [12.77, 3.5, 9.25], [7.69, 5.59, 11.1], [2.32, 7.7, 6.01], [4.23, 9.12, 8.23], [10.99, 10.86, 10.89], [10.79, 5.88, 11.87], [0.06, 9.07, 8.94], [9.27, 3.53, 0.46], [8.7, 1.1, 4.08], [2.94, 6.56, 2.96], [11.16, 1.49, 2.08], [1.13, 2.24, 6.8], [10.85, 10.97, 7.91], [3.96, 10.67, 5.47], [8.31, 4.03, 3.21], [8.65, 6.64, 1.36], [10.05, 11.5, 1.37], [5.81, 7.49, 0.57], [4.33, 5.76, 7.34], [9.72, 3.32, 9.85], [8.62, 12.38, 6.77], [10.05, 8.11, 9.8], [9.9, 5.97, 4.83], [5.97, 9.51, 10.64], [3.69, 1.62, 4.4], [7.25, 2.35, 11.29], [7.72, 0.72, 1.07], [9.4, 8.47, 6.66], [2.03, 6.85, 9.02], [7.08, 7.51, 8.42], [0.68, 10.26, 0.29], [11.61, 0.51, 5.04], [7.26, 1.83, 8.16], [10.68, 1.74, 7.47], [3.53, 11.87, 2.46], [12.12, 2.97, 12.27], [11.0, 8.51, 3.19], [6.06, 4.17, 0.65], [3.29, 5.82, 0.05], [9.43, 10.8, 4.31], [0.63, 7.43, 1.23], [1.56, 1.18, 1.65], [6.58, 11.83, 3.2], [1.52, 12.49, 4.85], [2.79, 8.95, 11.15], [1.85, 1.29, 10.13], [0.19, 6.08, 4.23], [5.79, 5.59, 3.34], [1.72, 9.34, 3.6], [12.3, 10.17, 5.45], [12.18, 7.34, 6.67], [4.82, 6.63, 10.38], [5.0, 9.17, 3.08], [3.26, 12.82, 7.57], [12.66, 0.04, 12.49], [0.97, 3.02, 3.95], [7.72, 8.06, 3.98], [6.56, 4.45, 8.58], [11.19, 5.36, 2.06], [6.78, 9.96, 6.29], [5.89, 0.45, 5.79]]}}, "density": {"method": "The volume that VASP's r²SCAN gave after the learned potential's quench.", "known_error": "Against 31 measured amorphous metals it was 3% high on average, and its root-mean-square error in a change was 9%.", "g_per_cm3": 5.93}, "resistivity": {"method": "Calculated by the Kubo–Greenwood formula, in r²SCAN without spin, by our plane-wave PAW DFT code, at 500 eV on a shifted 3×3×3 mesh. The formula's delta function is broadened to a half-width of 0.1 eV at 1/e of its height. The conductivity is averaged over the axes. The structure is VASP's relaxed one, with no thermal motion, so the temperature enters only by the Fermi function. Spin–orbit coupling, localisation beyond the cell, and a real sample's impurities, voids and surfaces are left out.", "known_error": "It narrowly missed our bar on 93 measured amorphous metals with under 40% of Mn, Fe and Co. It was about 10% low on average, and the root-mean-square error of the logarithm was 26% (32% among films), against 53% for one constant. By a split made afterwards, the 71 that are based on transition metals give 21% against 28%, with 83% of clearly different pairs in the right order, where our bar is 85%. All ten that measure over 300 µΩ cm came out at 0.4 to 0.7 of that. Only one of the 93 held nitrogen, and none was a boride or phosphide of an early transition metal.", "cautions": ["Some of these results are doubtful; see the notes after them."], "at_300_k_microohm_cm": 159.0, "at_other_broadenings_microohm_cm": {"0.05 eV": 164.0, "0.2 eV": 150.0, "0.4 eV": 141.0}, "notes_on_the_results": {"cautions": ["In this cell, Bragg reflections are stronger than in most of our glasses, and such partial order can lower the resistivity.", "Among the checked alloys that were calculated at 100 to 200 µΩ cm, one constant did as well as this method (22%), so a small difference from another such alloy may not be real."]}}, "density_of_states": {"method": "Our sums over the same levels, in r²SCAN without spin, by our plane-wave PAW DFT code, each broadened by exp(−x²/s²) with s = 0.15 eV, and counting both spins.", "known_error": "It wasn't checked against measurements. A measured Sommerfeld coefficient is larger than the bare one, by the electrons' coupling to vibrations and spins.", "at_the_fermi_level_per_ev_and_atom": 1.2}, "run_times": ["r²SCAN ground state and Kubo–Greenwood sums in our DFT code (100 atoms): 552 s on 16 vCPUs (AMD EPYC)."]}